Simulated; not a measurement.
{"formula": "BeS", "space_group": "F-43m", "property": "barrier to an ion's migration", "of": {"ion": "Be", "charge": 2, "mechanism": "vacancy", "path": "the easiest"}, "method": {"name": "HSE06 in a supercell, on paths from nudged elastic bands in the learned potential PET-MAD", "program": "The DFT code, with UPET 0.3.1 and ASE 3.30 for the paths", "known_error": "In our tests on 21 barriers of charged defects in insulators, nearly all of them vacancies, HSE06 missed the measured one by 0.16 eV on average and was too low in 17, where r²SCAN missed by 0.13 eV."}, "notes": ["The barrier is the least energy, above the lowest form of one isolated vacancy, at which the hops that were found join into an endless path. The energy to make the vacancy, its binding to other defects, and zero-point motion are left out.", "The potential's own values and the size corrections come from structures that the learned potential PET-MAD relaxed and DFT didn't. The potential was trained on r²SCAN, and has no notion of charge.", "Each energy has its own size correction, for the strain between the defect and its periodic copies, which the potential finds in a cell of 324 atoms. By a sum over point charges, the charge's interaction with its copies makes the barrier too high by about 0.9 eV divided by the static permittivity, which wasn't calculated.", "HSE06 samples the supercell's whole zone with one special k-point.", "The search follows a limited number of forms and hops, and can miss a lower path.", "Fixed settings of the search for hops, unless a run says otherwise: BFGS relaxes the defect's forms to 0.015 eV/Å or for 150 steps, whichever comes first. A band starts with 5 to 9 images between its ends, and has springs of 1 eV/Å² and the improved tangent. FIRE moves it to 0.3 eV/Å or for 25 steps, and then, with its top image climbing and looser limits for the others, to 0.04 eV/Å or for 80 steps. A band that passes a resting place is split there. A top image that hasn't settled is then moved on its own, by BFGS. A hop is given up if its ends relax to other places, if over 0.12 eV/Å is left on its top image, or if an atom jumps over 2.2 Å between images. In a larger cell BFGS relaxes each form and saddle to 0.01 eV/Å or for 110 steps, with a saddle kept from moving along its band. Any band still running 120 minutes into the search is stopped, and so is any relaxation at 180 minutes.", "Fixed settings of DFT's correction of a hop: it takes up to 10 quasi-Newton steps, which start from the potential's force constants and move no atom over 0.2 Å. They end once the next is predicted to change the energy by under 0.02 eV, or 0.06 after the last that is allowed, and that change is added. A saddle whose first forces reach 0.15 eV/Å (rms) is also tested by a step off it, if any step is left. HSE06 takes its own such steps after the semilocal functional's, from that one's geometry and force constants wherever it has settled the cell.", "The remaining notes are on the crystal's structure and ground state.", "The gap in r²SCAN is typically 20 to 30% too narrow, by our tests."], "structure": {"cell": {"a": 4.869}, "sites": [["Be", "4a", 0, 0, 0], ["S", "4c", 0.25, 0.25, 0.25]], "relaxed_in": "r²SCAN", "starting_structure": "a measured one from the Crystallography Open Database"}, "values": {"barrier_eV": 1.66, "path_crosses_the_crystal": "in all three directions", "hops_calculated_in_DFT": [{"between": "two Be sites", "length_Å": 3.44, "direction": "along ⟨110⟩", "saddle_above_the_lowest_form_eV": 1.66}], "neighbours_of_the_moving_ion": {"at_the_limiting_saddle": "1 S at 1.95 Å, 4 more S at 2.44 Å and 2 Be at 2.70 Å", "nearest_other_atom_there": "S at 3.20 Å", "nearest_S_there_had_they_not_moved": "1.75 Å", "nearest_S_when_it_is_on_its_lattice_site": "4 at 2.11 Å"}, "size_correction_in_the_barrier_eV": -0.04, "by_the_learned_potential_alone": {"barrier_eV": 1.53, "energies_along_the_limiting_hop_without_size_correction_eV": [0.0, 0.38, 0.95, 1.37, 1.57, 1.4, 0.98, 0.4, 0.0], "limiting_hop_bows_by_Å": 0.6}}, "ground_state": {"method": "r²SCAN", "program": "dft", "energy_above_hull_meV_per_atom": 0, "magnetic_order": "none"}, "notes_on_the_results": {"notes": ["The supercell has 54 atoms and repeats every 10.3 Å, with the crystal's lattice held. The vacancy is made by removing Be²⁺, against a uniform background charge, so no polaron goes with it. The lattice is r²SCAN's, and HSE06's own could give another barrier. The potential has no notion of charge, so its own energies may be those of another charge.", "For comparison, r²SCAN by the DFT code puts the limiting saddle 1.65 eV above the same form of the vacancy, with the same correction for the cell's size, where HSE06 has 1.66.", "On the vacancy and the saddle as r²SCAN had relaxed them, HSE06 found forces of 0.07 and 0.06 eV/Å (rms), so small that the gain from relaxing was only estimated.", "In the supercell the potential has 1.57 eV for the saddle that limits its own easiest path, and on the same structures, with no atom moved, a second potential, PET-OMat, has 1.48 eV."]}, "run_times": {"this_property": ["HSE06 single point, 3 runs: from 3 s (2 atoms, 5×5×5 k-mesh) to 11 s (53 atoms, 1 k-point, charged cell) on 16 vCPUs (AMD EPYC), summing to 25 s.", "r²SCAN single point, 7 runs: from 3 s (2 atoms, 5×5×5 k-mesh) to 15 s (53 atoms, 1 k-point, charged cell) on 4 vCPUs (Intel Xeon), summing to 75 s.", "The learned potential PET-MAD, relaxations and nudged elastic bands for a vacancy's hops (53 atoms, at least 2 paths, minima and saddles relaxed again with 323 atoms): 2.2 min on 16 vCPUs (Intel Xeon).", "The learned potential PET-MAD, finite-difference Hessian to precondition DFT's steps, 2 runs (53 atoms): 30 to 33 s each on 4 vCPUs (AMD EPYC).", "Together these used 51 vCPU-minutes."]}}